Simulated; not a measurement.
{"series": "A molecule breaks one of a surface atom's bonds (the etchant: HCl; the proton's relay: H₂O; the atom's end groups: (OH); the atom's bonds to the solid: 3; the kind of bond: an end group's)", "what_changes": "the surface and its site", "about": "These values are gathered from the members' own records, and the series may have further members that aren't given here. A pair of members is compared in the methods that have both. The methods disagree on it if two put it in opposite orders, each by more than any stated margin, and it's otherwise too close to tell if one is within that margin. Signs are counted likewise. A percentage is null where the mean size is within the margin. Agreement between methods doesn't show that they're right.", "quantities": [{"quantity": "the adsorption energy, in eV", "methods_and_checks": ["Plane-wave PAW DFT on slabs in the DFT code, with no zero-point terms. A learned potential proposed the structures, r²SCAN+rVV10 converged them, and any other method is a single point on those. Where 17 saddles from the same search were set against experiments, mostly for small molecules on silicon and metals, r²SCAN+rVV10's energy from the gas was off by 0.38 eV on average (70% of their mean size), and too low in 16. Against seven measured activation energies of eliminations from silanes, halodisilanes and germanes in the gas, r²SCAN+rVV10 with zero-point terms was off by 0.18 eV on average (8%), and missed our mark on the changes between like reactions (0.28 eV off, or about 100% of their mean size). On those molecules ωB97M-V (7%) and CCSD(T) (5%) met our marks. The highest step of one atom's removal didn't predict the measured activation energies of eight whole etches of Si and SiO₂, and missed our mark. Three of those, all by halogens or their atoms, had a stage for which no path to a stable product was found, and the other five were off by 0.8 eV on average (about 80%). RPBE has no dispersion term, so can put a state that dispersion binds, as it does a large adsorbed molecule, far too high. The methods' agreement is therefore also counted without it. A value “on a cluster” is a hybrid's on the slab, corrected to the named method on a cluster that is cut from it, and so isn't independent of that hybrid's."], "members": [{"member": "amorphous SiO₂ with 4.1 OH per nm²; site 1; (*O)₃Si(OH); bond to OH", "note": "Its own record lists a doubt. Its path starts with one bond already parted, for which no saddle was located. In its adsorbed complex a proton is shared or has passed to a base.", "r²SCAN+rVV10": -1.2, "CCSD(T) on a cluster": -0.92, "HSE06-D3(BJ)": -1.16, "rev-vdW-DF2": -1.13, "RPBE": -0.52, "ωB97M-V": -1.01}, {"member": "α-cristobalite SiO₂(101) with 4.9 single silanols per nm²; site 1; (*O)₃Si(OH); bond to OH", "note": "Its own record lists a doubt. Its path starts with one bond already parted, for which no saddle was located. In its adsorbed complex a proton is shared or has passed to a base.", "r²SCAN+rVV10": -1.4, "CCSD(T) on a cluster": -0.95, "HSE06-D3(BJ)": -1.35, "rev-vdW-DF2": -1.28, "RPBE": -0.45, "ωB97M-V": -1.08}], "agreement": {"margin": 0.03, "all methods but CCSD(T) on a cluster and RPBE": {"on_each_member's_sign": {"agree": 2, "disagree": 0}, "on_each_pair's_order": {"agree": 1, "disagree": 0}}, "all methods": {"on_each_member's_sign": {"agree": 2, "disagree": 0}, "on_each_pair's_order": {"agree": 0, "disagree": 1}}, "HSE06-D3(BJ) against r²SCAN+rVV10": {"on_each_member's_sign": {"agree": 2, "disagree": 0}, "on_each_pair's_order": {"agree": 1, "disagree": 0}, "mean_difference": 0.045, "mean_absolute_difference_as_percent_of_the_mean_size": 3.5, "mean_absolute_difference_in_changes_between_members_as_percent_of_their_mean_size": 5.0}, "rev-vdW-DF2 against r²SCAN+rVV10": {"on_each_member's_sign": {"agree": 2, "disagree": 0}, "on_each_pair's_order": {"agree": 1, "disagree": 0}, "mean_difference": 0.095, "mean_absolute_difference_as_percent_of_the_mean_size": 7.3, "mean_absolute_difference_in_changes_between_members_as_percent_of_their_mean_size": 25.0}, "ωB97M-V against r²SCAN+rVV10": {"on_each_member's_sign": {"agree": 2, "disagree": 0}, "on_each_pair's_order": {"agree": 1, "disagree": 0}, "mean_difference": 0.255, "mean_absolute_difference_as_percent_of_the_mean_size": 19.6, "mean_absolute_difference_in_changes_between_members_as_percent_of_their_mean_size": 65.0}, "CCSD(T) on a cluster against r²SCAN+rVV10": {"on_each_member's_sign": {"agree": 2, "disagree": 0}, "on_each_pair's_order": {"agree": 0, "disagree": 0, "too_close_to_tell": 1}, "mean_difference": 0.365, "mean_absolute_difference_as_percent_of_the_mean_size": 28.1, "mean_absolute_difference_in_changes_between_members_as_percent_of_their_mean_size": 85.0}, "RPBE against r²SCAN+rVV10": {"on_each_member's_sign": {"agree": 2, "disagree": 0}, "on_each_pair's_order": {"agree": 0, "disagree": 1}, "mean_difference": 0.815, "mean_absolute_difference_as_percent_of_the_mean_size": 62.7, "mean_absolute_difference_in_changes_between_members_as_percent_of_their_mean_size": 135.0}}}, {"quantity": "the reaction energy, in eV", "methods_and_checks": ["Plane-wave PAW DFT on slabs in the DFT code, with no zero-point terms. A learned potential proposed the structures, r²SCAN+rVV10 converged them, and any other method is a single point on those. Where 17 saddles from the same search were set against experiments, mostly for small molecules on silicon and metals, r²SCAN+rVV10's energy from the gas was off by 0.38 eV on average (70% of their mean size), and too low in 16. Against seven measured activation energies of eliminations from silanes, halodisilanes and germanes in the gas, r²SCAN+rVV10 with zero-point terms was off by 0.18 eV on average (8%), and missed our mark on the changes between like reactions (0.28 eV off, or about 100% of their mean size). On those molecules ωB97M-V (7%) and CCSD(T) (5%) met our marks. The highest step of one atom's removal didn't predict the measured activation energies of eight whole etches of Si and SiO₂, and missed our mark. Three of those, all by halogens or their atoms, had a stage for which no path to a stable product was found, and the other five were off by 0.8 eV on average (about 80%). RPBE has no dispersion term, so can put a state that dispersion binds, as it does a large adsorbed molecule, far too high. The methods' agreement is therefore also counted without it. A value “on a cluster” is a hybrid's on the slab, corrected to the named method on a cluster that is cut from it, and so isn't independent of that hybrid's."], "members": [{"member": "amorphous SiO₂ with 4.1 OH per nm²; site 1; (*O)₃Si(OH); bond to OH", "note": "Its own record lists a doubt. In its adsorbed complex a proton is shared or has passed to a base. It's to the lowest product found. The path's own is +0.50 eV in r²SCAN+rVV10.", "r²SCAN+rVV10": 0.41, "CCSD(T) on a cluster": 0.43, "HSE06-D3(BJ)": 0.34, "rev-vdW-DF2": 0.39, "RPBE": 0.35, "ωB97M-V": 0.4}, {"member": "α-cristobalite SiO₂(101) with 4.9 single silanols per nm²; site 1; (*O)₃Si(OH); bond to OH", "note": "Its own record lists a doubt. In its adsorbed complex a proton is shared or has passed to a base.", "r²SCAN+rVV10": 0.2, "CCSD(T) on a cluster": 0.23, "HSE06-D3(BJ)": 0.11, "rev-vdW-DF2": 0.19, "RPBE": 0.13, "ωB97M-V": 0.19}], "agreement": {"margin": 0.03, "all methods but CCSD(T) on a cluster and RPBE": {"on_each_member's_sign": {"agree": 2, "disagree": 0}, "on_each_pair's_order": {"agree": 1, "disagree": 0}}, "all methods": {"on_each_member's_sign": {"agree": 2, "disagree": 0}, "on_each_pair's_order": {"agree": 1, "disagree": 0}}, "HSE06-D3(BJ) against r²SCAN+rVV10": {"on_each_member's_sign": {"agree": 2, "disagree": 0}, "on_each_pair's_order": {"agree": 1, "disagree": 0}, "mean_difference": -0.08, "mean_absolute_difference_as_percent_of_the_mean_size": 26.2, "mean_absolute_difference_in_changes_between_members_as_percent_of_their_mean_size": 9.5}, "rev-vdW-DF2 against r²SCAN+rVV10": {"on_each_member's_sign": {"agree": 2, "disagree": 0}, "on_each_pair's_order": {"agree": 1, "disagree": 0}, "mean_difference": -0.015, "mean_absolute_difference_as_percent_of_the_mean_size": 4.9, "mean_absolute_difference_in_changes_between_members_as_percent_of_their_mean_size": 4.8}, "ωB97M-V against r²SCAN+rVV10": {"on_each_member's_sign": {"agree": 2, "disagree": 0}, "on_each_pair's_order": {"agree": 1, "disagree": 0}, "mean_difference": -0.01, "mean_absolute_difference_as_percent_of_the_mean_size": 3.3, "mean_absolute_difference_in_changes_between_members_as_percent_of_their_mean_size": 0.0}, "CCSD(T) on a cluster against r²SCAN+rVV10": {"on_each_member's_sign": {"agree": 2, "disagree": 0}, "on_each_pair's_order": {"agree": 1, "disagree": 0}, "mean_difference": 0.025, "mean_absolute_difference_as_percent_of_the_mean_size": 8.2, "mean_absolute_difference_in_changes_between_members_as_percent_of_their_mean_size": 4.8}, "RPBE against r²SCAN+rVV10": {"on_each_member's_sign": {"agree": 2, "disagree": 0}, "on_each_pair's_order": {"agree": 1, "disagree": 0}, "mean_difference": -0.065, "mean_absolute_difference_as_percent_of_the_mean_size": 21.3, "mean_absolute_difference_in_changes_between_members_as_percent_of_their_mean_size": 4.8}}}]}